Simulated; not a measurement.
{"formula": "Sc3Pd12Ga", "space_group": "P4/mmm", "property": "relaxed structure and formation energy", "method": {"name": "r²SCAN", "program": "dft", "known_error": "On alloys and other crystals with few anions or none in our tests, it missed measured formation enthalpies by 0.05 eV per atom and volumes by 1.5% on average. Its competing phases and elements may have used any of our builds. Put on one zero, their energies agreed within 0.13 meV per atom in nine of ten, but about one magnetic run in fifty ended in another state."}, "notes": ["A learned potential took the relaxation's first steps, and DFT finished it. No distortion of lower symmetry was looked for, except any that an order of spins or orbitals brings, so the crystal may be unstable against one.", "The hull is built from a list of measured and predicted phases of these elements, in the same method. Most of those were relaxed by a learned potential and then loosely by DFT, which in a few left the potential's cell as it was.", "In our tests the cohesive energies of 22 transition metals missed by 0.4 eV per atom on average, and a compound carries its elements' errors in proportion.", "The states at the Fermi level are averaged over about 0.1 eV.", "A label such as Sc1 counts that element's sites, in the structure's order.", "The formation energy is relative to hcp Sc (ferromagnetic in r²SCAN, unlike the real metal; the moments lower that metal by about 40 meV per Sc atom), fcc Pd (ferromagnetic in r²SCAN, unlike the real metal; the moments lower that metal by about 10 meV per Pd atom) and α-Ga.", "Our list of phases has no other structure of this formula, so none was compared."], "values": {"formation_energy_eV_per_atom": -0.767, "energy_above_hull_meV_per_atom": 11, "cohesive_energy_eV_per_atom": 4.77, "band_gap_eV": 0.0, "states_at_fermi_level_per_eV_per_atom": 0.66, "unenhanced_sommerfeld_coefficient_mJ_per_K2_per_mol_of_atoms": 1.55, "density_g_per_cm3": 9.96, "volume_Å3_per_atom": 15.44, "magnetic_order": "none", "dimensions_of_bonding": 3, "is_polar": false, "nearest_neighbours_Å": {"Pd–Ga": 2.73, "Pd–Pd": 2.73, "Sc–Pd": 2.8}, "neighbours": {"Sc1 and Sc2": "12 Pd at 2.80 to 2.82 Å [cuboctahedron]", "Pd1, Pd3 and Pd4": "4 Sc at 2.80 to 2.82 Å and 8 Pd at 2.80 to 2.81 Å [cuboctahedron]", "Pd2": "8 Pd at 2.73 Å and 4 Ga at 2.80 Å [cuboctahedron]", "Pd5": "8 Pd (2 at 2.73, 4 at 2.80 and 2 at 2.81 Å), 2 Ga at 2.73 Å and 2 Sc at 2.81 Å [cuboctahedron]", "Ga": "12 Pd (8 at 2.73 and 4 at 2.80 Å) [cuboctahedron]"}, "shortest_distances_of_other_pairs_Å": {"Sc–Ga": 3.87, "Sc–Sc": 3.96, "Ga–Ga": 3.96}, "lowest_mixture_of_other_formulas": [{"formula": "ScPd3", "space_group": "Pm-3m", "share_of_atoms": 0.7, "formation_energy_eV_per_atom": -0.867, "structure_is_from": "the Materials Project"}, {"formula": "Pd13Ga5", "space_group": "C2/m", "share_of_atoms": 0.225, "formation_energy_eV_per_atom": -0.558, "structure_is_from": "the Materials Project"}, {"formula": "ScPd5", "space_group": "Cmmm", "share_of_atoms": 0.075, "formation_energy_eV_per_atom": -0.607, "structure_is_from": "OQMD"}], "energy_above_that_mixture_meV_per_atom": 11}, "structure": {"cell": {"a": 3.964, "c": 15.714}, "sites": [["Sc", "1a", 0, 0, 0], ["Sc", "2g", 0, 0, 0.254], ["Pd", "1c", 0.5, 0.5, 0], ["Pd", "1d", 0.5, 0.5, 0.5], ["Pd", "2h", 0.5, 0.5, 0.2534], ["Pd", "4i", 0, 0.5, 0.1266], ["Pd", "4i", 0, 0.5, 0.3804], ["Ga", "1b", 0, 0, 0.5]], "relaxed_in": "r²SCAN", "before_relaxation": {"source": "a calculated one from the Alexandria database", "space_group": "P4/mmm", "cell": {"a": 4, "c": 15.838}, "sites": [["Sc", "1a", 0, 0, 0], ["Sc", "2g", 0, 0, 0.2539], ["Pd", "1c", 0.5, 0.5, 0], ["Pd", "1d", 0.5, 0.5, 0.5], ["Pd", "2h", 0.5, 0.5, 0.2534], ["Pd", "4i", 0, 0.5, 0.1266], ["Pd", "4i", 0, 0.5, 0.3801], ["Ga", "1b", 0, 0, 0.5]]}}, "notes_on_the_results": {"notes": ["The relaxed crystal is itself among the listed phases, one from Alexandria.", "No lower state came from starting with parallel or opposed spins."]}, "run_times": {"relaxation_and_ground_state": ["The learned potential PET-MAD, first guess at the structure, which DFT may not use (16 atoms): 15 s on 4 vCPUs (AMD EPYC).", "r²SCAN single point, 3 runs (16 atoms): from 19 s (196 k-points, light settings) to 27 s (243 k-points, light settings) on 4 vCPUs (Intel Xeon), summing to 71 s.", "r²SCAN single point, 9 runs: from 10 s (16 atoms, 243 k-points, spin-polarised, light settings) to 30 s (32 atoms, 98 k-points, spin-polarised, light settings) on 16 vCPUs (Intel Xeon), summing to 2.5 min.", "r²SCAN relaxation (16 atoms, 196 k-points, 4 steps): 8 s on 16 vCPUs (AMD EPYC).", "r²SCAN single point with band energies (16 atoms, 196 k-points, bands at 111 k-points): 11 s on 16 vCPUs (AMD EPYC).", "Together these used 50 vCPU-minutes."]}}